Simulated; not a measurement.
{"step": "Ga–H → bare Ga + H in a nearby bond", "site": "a dangling bond on Ga, backed by two As and one O", "place": "0.5 Å into the In₀.₅Ga₀.₅As from interface 2, the lower cation-terminated (001) face of In₀.₅Ga₀.₅As under Al₂O₃", "stack": "Al₂O₃ on cation-terminated In₀.₅Ga₀.₅As(001)", "series": ["H that leaves one passivated site, to end in a nearby bond (at H122, a dangling bond on Ga, backed by two As and one O) in a stack of Al₂O₃ on cation-terminated In₀.₅Ga₀.₅As(001), by the charge", "the step X–H → bare X + H in a nearby bond (X is the site's own atom), at the dangling bonds in a stack of Al₂O₃ on cation-terminated In₀.₅Ga₀.₅As(001)"], "model": "The clean cell has 262 atoms and is 11.8 × 11.7 Å in the plane. It repeats 19 Å of In₀.₅Ga₀.₅As and 13 Å of amorphous Al₂O₃, with no vacuum. The cell is a periodic stack of 19 Å of In₀.₅Ga₀.₅As(001), at its own r²SCAN lattice in the plane, and 13 Å of amorphous Al₂O₃, of about 3.2 g/cm³. The alloy is ordered, with In and Ga in alternate planes that are normal to the interface. The channel's two faces have 19 In–O, 14 Ga–O and 2 Ga–H bonds. The film has just enough oxygen to close every shell. The learned potentials NEP89 and PET-MAD melted the film and cooled it over about 140 ps, with restraints that kept the faces' chosen bonds, the layers and a small dipole, and kept it from crystallising. It was chosen from several such quenches for a clean gap and a weak field in the channel, in r²SCAN. r²SCAN made and undid 12 defects in it, to let it settle, and relaxed its atoms and its period. A real interface has many local structures, and this is only one model. The disorder of so small a cell leaves a built-in field of about 0.5 V/nm in the film, in HSE06, which shifts its levels with depth.", "method": "Plane-wave PAW DFT in our DFT code, with waves that fade out about a cutoff of 510 eV and end at 561, the one k-point (¼, ¼, ¼) and 0.01 eV of Gaussian smearing. A model of springs sketched routes for this step, with its possible partners and the sides from which they meet. A learned potential followed those, and proposed 4 routes. The meta-GGA r²SCAN took a single point at each one's top, and relaxed the ends of each, with all atoms free in a fixed lattice. It ran a climbing-image nudged elastic band of five inner images on 1 of them. The screened hybrid HSE06 then relaxed that route's ends and band again. The values in the double range-separated hybrid HISS are single points on HSE06's structures. The values in the GGA RPBE are single points on r²SCAN's structures. The periodic images of each stage's fitted dipole are removed by this study's own model of layered dielectrics. Every functional's start, top and end were solved with a search for lower electronic states. This is one step at one site of one model, and another mechanism can be lower. The energies have no vibrations, tunnelling or temperature.", "known_errors": "Against 10 measured activation energies of H₂'s reaction with dangling bonds and of the H's loss, with zero-point terms, HSE06 was 0.35 eV off on average (16% of their size). That missed our marks, but beat predicting no change between like cases. The others' mean misses were: HISS 0.36 eV (17%), r²SCAN 0.39 eV (18%). At the Si and Ge of a channel, its barriers counted from H₂ in the gas were on average 0.33 eV too low (21%), and its energies to free an H atom 0.48 eV too high (18%). Some of the measured barriers count from H₂ dissolved in the oxide, which could move that first error by 0.1 eV (6%) either way. Those are all in Si, SiGe, SiC or SiO₂, and no other material's, passivant's or step's energy was checked. In 162 cases drawn at random, a wider search from another seed found a top over 0.1 eV lower in r²SCAN for 11, by up to 1.05 eV (65% of its barrier). In 124 cases, VASP's r²SCAN barrier on the same structures differed by 0.01 eV on average (0.9%).", "notes": ["In HSE06 and r²SCAN H263 ends on As10 alone, and not midway in a bond.", "In r²SCAN another route's end, with the products placed otherwise, lies 0.18 eV under this one's, so the barrier from there is that much higher."], "conventions": "The reaction energy is the end's less the start's. Each is this route's own local minimum, with the reactants or the products side by side, and their lowest form can lie well under it. Atoms keep their numbers in the clean stack, but for added ones and the site's own H, which follow those, and z runs across the layers. Each near atom is given in one periodic image, so a bond may cross the cell's edge. An IAO charge is an atom's charge in our DFT code's intrinsic atomic orbitals.", "bonds_in_HSE06": {"broken": ["Ga2–As9", "Ga2–As10", "Ga2–H263"], "formed": ["In3–O118", "As10–H263"]}, "barrier_eV": {"HSE06": 1.17, "HISS": 1.39, "r²SCAN": 1.07, "RPBE": 0.95}, "reverse_barrier_eV": {"HSE06": 0.31, "HISS": 0.41, "r²SCAN": 0.24, "RPBE": 0.22}, "reaction_energy_eV": {"HSE06": 0.85, "HISS": 0.98, "r²SCAN": 0.83, "RPBE": 0.73}, "agreement_of_the_functionals": {"spread_of_the_barrier": "0.44 eV, or 38% of HSE06's barrier", "all_give_the_reaction_energy_one_sign": true}, "paths": {"HSE06": {"distance_along_it_angstrom": [0.0, 1.41, 2.81, 4.02, 4.98, 6.39, 7.78], "uncorrected_energy_eV": [0.0, 0.4, 0.56, 0.71, 0.55, 1.18, 0.86], "lengths_angstrom": {"Ga2–As9": [2.49, 2.59, 3.54, 4.04, 3.64, 3.72, 4.07], "Ga2–As10": [2.59, 3.17, 3.67, 3.7, 3.72, 3.56, 3.58], "Ga2–H263": [1.57, 1.54, 1.52, 1.51, 1.51, 1.88, 2.79], "In3–O118": [3.03, 2.85, 2.85, 2.76, 2.87, 2.81, 2.46], "As10–H263": [3.14, 2.84, 2.48, 2.58, 2.45, 1.71, 1.52], "In21–H263": [4.46, 4.64, 4.55, 4.98, 4.67, 3.89, 3.13]}}, "r²SCAN": {"distance_along_it_angstrom": [0.0, 1.06, 2.27, 3.06, 4.48, 5.61, 7.0], "uncorrected_energy_eV": [0.0, 0.29, 0.63, 0.59, 0.64, 1.09, 0.84], "lengths_angstrom": {"Ga2–As9": [2.48, 2.51, 3.33, 3.52, 4.23, 3.96, 4.09], "Ga2–As10": [2.58, 3.07, 3.54, 3.7, 3.79, 3.57, 3.62], "Ga2–H263": [1.56, 1.53, 1.51, 1.51, 1.52, 1.88, 2.82], "In3–O118": [3.01, 2.92, 2.92, 2.91, 2.86, 2.77, 2.46], "As10–H263": [3.13, 2.88, 2.6, 2.45, 2.42, 1.71, 1.52], "In21–H263": [4.45, 4.52, 4.4, 4.55, 4.83, 3.96, 3.13]}}}, "hydrogen's_vibrations_in_r²SCAN": {"moving_atoms_with_all_others_held": ["H263"], "harmonic_modes_per_cm": {"start": [531, 715, 1874], "top": [322, 748, 964], "end": [522, 585, 2056]}, "note": "The top's unstable mode needs atoms that are held here, so it isn't among these, and the top's zero-point term keeps a mode too many.", "zero_point_energy_to_add_eV": {"barrier": {"H": -0.067, "D": -0.048}, "reverse_barrier": {"H": -0.07, "D": -0.049}, "reaction_energy": {"H": 0.003, "D": 0.002}}}, "rates": {"about": "Estimates as (kT/h) exp(−barrier/kT), with any zero-point term above, and with no entropy or tunnelling. They are for atoms that already lie as at that end, so the supply of a reactant isn't in them. A barrier under 0.15 eV has none, nor has a path with no top between its ends, or an end that is held or that lies over a dip. The isotope ratio is from the harmonic partition functions of the modes above. An error of 0.1 eV is a factor of 18 at 125 °C, and of 6 at 400 °C.", "forward at 125 °C": {"log10_per_second": {"HSE06": -1.0, "HISS": -3.8, "r²SCAN": 0.2, "RPBE": 1.7}, "spread_in_decades": 5.5, "rate_over_that_with_D_for_every_moving_H": 1.6}, "forward at 400 °C": {"log10_per_second": {"HSE06": 4.9, "HISS": 3.2, "r²SCAN": 5.6, "RPBE": 6.5}, "spread_in_decades": 3.3, "rate_over_that_with_D_for_every_moving_H": 1.2}, "reverse at 125 °C": {"log10_per_second": {"HSE06": 9.9, "HISS": 8.6, "r²SCAN": 10.8}, "spread_in_decades": 2.2, "rate_over_that_with_D_for_every_moving_H": 1.7}, "reverse at 400 °C": {"log10_per_second": {"HSE06": 11.4, "HISS": 10.6, "r²SCAN": 11.9}, "spread_in_decades": 1.3, "rate_over_that_with_D_for_every_moving_H": 1.3}}, "electrons_in_HSE06": {"gap of In₀.₅Ga₀.₅As, eV": 0.52, "start": {"iao_charges": {"H263": -0.14, "Ga2": 0.48, "As10": -0.21, "In21": 0.25}}, "top": {"iao_charges": {"H263": 0.03, "Ga2": 0.59, "As10": -0.19, "In21": 0.24}, "localised orbitals over the valence edge of In₀.₅Ga₀.₅As": [{"eV": -0.24, "spin": "both", "filling": 1.0, "largest_shares": {"Ga2": 0.23, "As10": 0.17, "H263": 0.12, "O249": 0.06}}]}, "end": {"iao_charges": {"H263": 0.03, "Ga2": 0.45, "As10": -0.1, "In21": 0.23}}}, "ends_in_HSE06": {"start": [{"atom": "H263", "bonds_angstrom": {"Ga2": 1.566}}, {"atom": "Ga2", "bonds_angstrom": {"H263": 1.566, "O118": 1.856, "As9": 2.485, "As10": 2.585}, "bond_angles_degrees": [95.1, 97.4, 107.8, 112.9, 120.7, 123.1]}, {"atom": "As10", "bonds_angstrom": {"Ga20": 2.498, "Ga2": 2.585, "In21": 2.638, "In7": 2.744}, "bond_angles_degrees": [93.3, 102.1, 106.5, 112.3, 115.2, 125.4]}, {"atom": "In21", "bonds_angstrom": {"As10": 2.638, "As26": 2.64, "As29": 2.645, "As13": 2.663}, "bond_angles_degrees": [102.8, 103.9, 110.6, 111.3, 112.6, 115.2]}], "end": [{"atom": "H263", "bonds_angstrom": {"As10": 1.52}}, {"atom": "Ga2", "bonds_angstrom": {"O118": 1.925}}, {"atom": "As10", "bonds_angstrom": {"H263": 1.52, "Ga20": 2.553, "In21": 2.616, "In7": 2.736}, "bond_angles_degrees": [94.7, 100.5, 102.4, 108.3, 113.2, 131.8]}, {"atom": "In21", "bonds_angstrom": {"As29": 2.598, "As10": 2.616, "As26": 2.632, "As13": 2.644}, "bond_angles_degrees": [107.6, 108.0, 108.2, 109.8, 109.9, 113.2]}]}, "near_atoms_in_HSE06_angstrom": {"start": {"H263": [0.02, -1.63, -1.01], "As10": [0.71, 0.44, 1.25], "Ga2": [-1.02, -0.98, -0.04], "In7": [2.82, 1.35, -0.25], "As9": [-2.0, -2.62, 1.56], "O118": [-2.62, -0.23, -0.62], "Ga20": [-0.58, 1.8, 2.91], "O249": [-1.0, -1.05, -3.49], "O127": [2.07, 2.25, -1.94], "O153": [2.15, -0.23, -3.22], "In21": [2.25, -1.02, 2.81], "O121": [-2.38, -2.74, -1.78], "Al206": [1.5, 1.48, -3.57], "Al142": [0.75, -1.19, -3.96], "O254": [0.07, 2.7, -3.3], "O262": [0.81, -2.76, -3.22], "Al258": [-1.01, -2.91, -2.94], "Al197": [-3.46, -1.34, -1.68], "In17": [-3.63, -1.06, 2.84], "O183": [-2.17, 1.59, -3.72], "In3": [-4.12, 2.33, 0.0], "O205": [0.43, 0.5, -4.79], "In5": [2.45, -4.23, 0.18], "As13": [3.96, -2.48, 1.38], "Al148": [-1.48, 0.25, -4.68], "Al225": [-3.83, 1.34, -3.25], "As26": [0.79, -2.49, 4.45], "In1": [-3.19, -4.18, -0.2], "O236": [-0.38, -4.7, -2.56], "O125": [2.42, -4.57, -1.86], "As29": [3.84, 0.34, 4.42]}, "top, those over 0.1 Å from the start": {"H263": [0.0, 0.0, 0.0], "As10": [0.96, 0.47, 1.33], "Ga2": [-1.15, -0.1, -1.48], "In7": [2.92, 1.45, -0.24], "As9": [-1.71, -2.45, 1.35], "O118": [-3.0, 0.2, -1.41], "O249": [-1.0, -0.91, -3.38], "In21": [2.37, -1.07, 2.89], "O121": [-2.37, -2.53, -1.8], "Al197": [-3.71, -1.35, -1.91], "In17": [-3.48, -1.16, 2.75], "Al225": [-3.86, 1.24, -3.1], "In1": [-3.13, -4.12, -0.09]}, "end, those over 0.1 Å from the start": {"H263": [0.17, -0.54, 0.9], "As10": [1.06, 0.55, 1.47], "Ga2": [-1.09, 0.45, -1.39], "In7": [2.95, 1.44, -0.3], "As9": [-1.72, -2.47, 1.37], "O118": [-2.97, 0.24, -1.09], "O249": [-1.03, -0.95, -3.43], "In21": [2.44, -1.08, 2.99], "O121": [-2.41, -2.56, -1.77], "O262": [0.75, -2.69, -3.15], "Al197": [-3.61, -1.26, -1.77], "In17": [-3.5, -1.18, 2.75], "In3": [-4.12, 2.17, -0.1], "In1": [-3.11, -4.1, -0.14], "As29": [3.97, 0.35, 4.52]}}, "run_times": ["r²SCAN relaxation in our DFT code (262 atoms): 176 s on 16 vCPUs (AMD EPYC).", "r²SCAN single point with a search for lower states in our DFT code, 4 runs (262 atoms): 114 to 201 s each on 32 vCPUs (AMD EPYC, Intel Xeon).", "sketches of the reaction's routes from a model of springs: 3 s on 2 vCPUs (AMD EPYC).", "searches for saddles and their ends with a learned potential, and not DFT (262 atoms): 103 s on one shared H100.", "r²SCAN single point in our DFT code, 4 runs (262 atoms): 69 to 178 s each on 16 vCPUs (AMD EPYC, Intel Xeon).", "r²SCAN relaxation of a reaction's end in our DFT code, 8 runs (262 atoms): 127 to 388 s each on 16 vCPUs (AMD EPYC, Intel Xeon).", "r²SCAN elastic band in our DFT code (262 atoms): 1,094 s on 32 vCPUs (Intel Xeon).", "HSE06 relaxation in our DFT code (262 atoms): 330 s on 32 vCPUs (AMD EPYC).", "HSE06 single point with a search for lower states in our DFT code, 4 runs (262 atoms): 50 to 64 s each on one H200.", "HSE06 relaxation of a reaction's end in our DFT code, 2 runs (262 atoms): 19 to 25 s each on one H200.", "HSE06 elastic band in our DFT code (262 atoms): 152 s on one H200.", "HISS single point with a search for lower states in our DFT code, 3 runs (262 atoms): 65 to 76 s each on one H200.", "HISS single point with a search for lower states in our DFT code (262 atoms): 74 s on one H100.", "RPBE single point with a search for lower states in our DFT code, 4 runs (262 atoms): 91 to 183 s each on 32 vCPUs (AMD EPYC, Intel Xeon).", "r²SCAN displacements of hydrogen in our DFT code, 3 runs (262 atoms): 235 to 853 s each on 16 vCPUs (AMD EPYC, Intel Xeon)."]}